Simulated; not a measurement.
{"formula": "Y3Ru2Zn4", "space_group": "C2/m", "property": "orbital make-up of the electronic states", "method": {"name": "r²SCAN, with Löwdin's projections of the states", "program": "our DFT code", "known_error": "In our tests on 61 crystals, our DFT code and VASP agreed within 0.05 eV on a centre and 1 point on a share nine times in ten, but another choice of orbitals often changes a share by 10 to 60% of itself, and typically moves a centre by 0.1 eV, or by 0.3 for an early metal's d and 0.7 for a metal's p."}, "notes": ["Our DFT code projects the states on free atoms' orbitals, made orthogonal by Löwdin's method, and our own script averages over energy, so counts and shares are approximate.", "A shell's centre is the mean energy of the middle 80% of its filled states, over all its element's atoms, and its marks are the means around their 10% and 90% points. Its count includes its share of the bonds, so a formally empty shell has one too.", "In our tests against measurement (in arXiv:1505.05245 and arXiv:2007.11150), r²SCAN put the d states of Zn and Cd 1.6 to 3.2 eV too high.", "Energies are from the Fermi level, and states are counted down to −12 eV, or −17 for Y 4d and Zn 3d. A shell may have gaps between its marks, so its centre is a mean and needn't be a level. Weight in a distant band can pull a mark far out, and the centre too.", "Densities of states are of both spins, and are converged to about 5%, except beside narrow peaks and in dips. Those at the Fermi level are averaged over about 0.1 eV, so beside a steep edge they take in its tail.", "The rest of the states lies in shells that aren't named, such as most elements' outer s, or in no orbital, as between the atoms. Most metals' empty p shells aren't projected on, so their neighbours' counts and shares take in part of that weight.", "The d shell of Y is wide enough to take in part of the neighbours' states, so its weight in the filled states and at the Fermi level can be too high."], "values": {"filled_shells": {"Y 4d": {"electrons_per_atom": 2.3, "centre_eV": -2.16, "lower_mark_eV": -5.3, "upper_mark_eV": -0.4}, "Ru 4d": {"electrons_per_atom": 7.8, "centre_eV": -1.73, "lower_mark_eV": -3.5, "upper_mark_eV": -0.7}, "Zn 3d": {"electrons_per_atom": 9.9, "centre_eV": -7.31, "lower_mark_eV": -7.6, "upper_mark_eV": -7.0}}, "states_at_the_fermi_level_per_eV_per_atom": 0.45, "mean_states_per_eV_per_atom_in_ranges_from_the_fermi_level": {"−1.5 to 0 eV": 0.87, "−0.3 to 0 eV": 0.47, "0 to 0.3 eV": 0.61, "0 to 1.5 eV": 0.68}, "shares_at_the_fermi_level_percent": {"Y 4d": 43, "Ru 4d": 28, "Zn 3d": 1, "the rest": 29}, "states_at_the_fermi_level_per_eV_per_atom_of_its_element": {"Y 4d": 0.57, "Ru 4d": 0.56, "Zn 3d": 0.011}}, "structure": {"cell": {"a": 9.747, "b": 4.55, "c": 8.352, "beta": 109.97}, "sites": [["Y", "2a", 0, 0, 0], ["Y", "4i", 0.3551, 0, 0.314], ["Ru", "4i", 0.3326, 0, 0.6554], ["Zn", "4i", 0.0821, 0, 0.4011], ["Zn", "4i", 0.2862, 0, 0.9319]], "relaxed_in": "r²SCAN", "starting_structure": "a calculated one from the Alexandria database"}, "ground_state": {"method": "r²SCAN", "program": "our DFT code", "energy_above_hull_meV_per_atom": 80, "magnetic_order": "none"}, "notes_on_the_results": {"notes": ["Within 1.5 eV of the Fermi level the density of states, per eV and atom and averaged over about 0.1 eV, is highest (1.40) at −1.45 eV. It stays above half of that from −2.48 to −0.58 eV, which reaches beyond those 1.5 eV. Within 1.5 eV of the Fermi level it is lowest (0.45) at the Fermi level."]}, "run_times": {"this_property": ["Our DFT code, r²SCAN single point with density of states (9 atoms, 405 k-points, 2,304-point k-mesh for the density of states): 36 s on 16 vCPUs (AMD EPYC)."]}}